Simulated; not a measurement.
{"material": "amorphous SiO₂/largely crystalline HfO₂ with an oxide layer of 50% Nb and 50% Sc", "family": "dipole layers between amorphous silica and largely crystalline hafnia", "design": {"dopant": "Sc", "codopant": "Nb", "share": 50}, "added_cations_1e14_per_cm2": {"Nb": 3.63, "Sc": 3.63}, "method": "Learned potentials made this structure. NEP89 quenched the two films, and PET-MAD relaxed them, and then, with every mass set to 25 u, melted the middle of the stack at 5000 K, held it at 3200 K for 4.5 ps, cooled it to 1400 K in 9 ps and then to 100 K, and relaxed it. r²SCAN at 500 eV (PAW, Γ point, dipole correction) then relaxed it for up to 12 steps, towards 0.12 eV/Å. Atoms tagged 0 stayed where the potentials put them, and those tagged 2 moved as one body. The undoped stacks' and crystalline oxides' values were calculated beforehand in the DFT code, with the same PAW files. A threshold shift is the vacuum step of a blank, which is the same stack with a layer of HfO₂, less this stack's.", "check_against_measurements": "This method missed its check: for six elements, differences between mean shifts were 0.32 V off, where 0.25 was allowed and predicting no change gives 0.44. That supports a large change's direction, and not its size. The other quantities are unchecked. No measured shift was compared for Nb. Measured with Sc alone, in other stacks: −0.05 V for a whole film of its oxide, with fixed charge taken out (Adachi et al., ECS Transactions 11(4), 157, 2007).", "limits": "There is no silicon channel, gate metal or fixed charge, and the layer was put at the interface by hand. The potentials have no explicit long-range electrostatics. PET-MAD's energies favour large dipoles more than r²SCAN's do, so it probably exaggerates differences between layers. The slab's free faces can set its gap. The melt's height is fixed by an assumed volume for each oxide, which the added thickness mostly repeats.", "note": "This is one small glass. Its step scatters from glass to glass by 0.6 to 1.2 V, depending on the layer, so only the mean of many is a prediction. A state's shares are as the DFT code divides it among the atoms, and another division would give other shares.", "zero_of_the_shifts": "The blank only adds HfO₂ to HfO₂, which should shift nothing, yet its vacuum step lies 0.26 ± 0.05 V from that of the stack with no layer, for an unknown cause. So the zero of these shifts is unsure by about that much, and those from the blank were mostly more negative than the measured ones. This layer's mean shift is negative from the blank and positive from the stack with no layer, so the calculation doesn't show which way it moves a threshold.", "threshold_shift_of_all_cells_V": {"mean": -0.1, "standard_error": 0.065, "cells": 128, "mean_from_the_stack_with_no_layer": 0.164}, "r2SCAN": {"vacuum_step_hafnia_less_silica_eV": -0.541, "slab_gap_eV": 3.042, "highest_filled_state_shares": {"O": 0.95, "Si": 0.0, "Hf": 0.05, "Sc": 0.0, "Nb": 0.0}, "lowest_empty_state_shares": {"O": 0.32, "Si": 0.0, "Hf": 0.07, "Sc": 0.02, "Nb": 0.59}, "threshold_shift_V": -1.099, "largest_force_left_eV_per_angstrom": 0.095, "dopants": {"Nb": {"effective_coordination_number": 4.84, "oxygen_bond_angstrom": 1.929, "share_of_its_oxygens_on_Si": 0.24, "share_of_its_oxygens_on_Hf": 0.76}, "Sc": {"effective_coordination_number": 4.67, "oxygen_bond_angstrom": 2.068, "share_of_its_oxygens_on_Si": 0.61, "share_of_its_oxygens_on_Hf": 0.5}}, "Si_O_Si_bridges": 38, "oxygens_on_one_Si": 20, "O_O_bonds": 0}, "HSE06_on_that_structure": {"vacuum_step_hafnia_less_silica_eV": -0.593, "slab_gap_eV": 4.108}, "structure_from_the_learned_potentials": {"cell_angstrom": [10.5, 10.5, 29.0], "elements": "O O Si O Si O Si O O O O Si O Si O O Si O O O O O O Si O O O O Si O O O Si Si Si O O Si O O Si O Si O O Si Si O O Si O Si Si O Si Si O O O O O O O O O O O Si O O Si Si O O Hf Hf O O O Hf Hf O O O O Hf Hf O Hf O Hf Hf O O O O O O O Hf Hf O O O O O O O O O Hf Hf O O O Hf Hf O O Hf O Hf O O O O Hf O Hf Hf O Hf Hf O O O O O Hf O Hf O O O Sc Sc Nb O Nb O O Nb O O O Sc Sc Nb O O O O O O O O O O", "tags": "000011001110110101010000001100001000010110110011101011110100011001001010111221221112122122212111212211112111122112121222212221112221122212121221111111111111111111111111", "positions_angstrom": [[2.664, 7.051, 7.286], [5.564, 3.476, 7.758], [6.219, 0.589, 6.788], [2.446, 10.055, 8.698], [4.144, 2.685, 13.735], [8.32, 9.475, 10.853], [6.163, 3.412, 6.257], [1.375, 8.033, 5.254], [9.204, 0.415, 15.138], [5.721, 8.839, 10.543], [0.16, 7.235, 11.862], [8.824, 4.387, 7.075], [6.452, 10.318, 16.061], [2.743, 9.514, 14.172], [7.292, 1.156, 7.9], [9.384, 6.904, 9.584], [5.41, 6.345, 5.764], [4.108, 6.959, 9.695], [6.736, 7.254, 5.454], [0.301, 9.909, 10.074], [0.376, 8.959, 7.505], [8.032, 5.595, 7.755], [9.531, 3.603, 8.316], [0.558, 3.048, 8.338], [3.46, 4.846, 8.336], [6.916, 9.828, 6.053], [4.606, 1.508, 12.684], [6.498, 0.81, 10.502], [0.179, 8.973, 5.907], [4.008, 6.889, 5.07], [3.392, 2.081, 8.358], [5.607, 4.732, 5.44], [0.919, 3.889, 10.978], [7.649, 8.38, 6.245], [3.836, 6.4, 8.213], [9.908, 4.815, 5.935], [5.872, 1.86, 5.791], [9.53, 0.053, 10.747], [5.21, 6.528, 7.362], [1.404, 7.723, 9.566], [6.771, 9.834, 11.229], [7.77, 8.082, 7.856], [5.499, 7.246, 10.55], [6.793, 6.578, 9.847], [9.162, 8.438, 5.608], [3.307, 0.58, 7.736], [7.985, 6.8, 8.803], [9.038, 1.257, 9.806], [10.283, 3.79, 12.117], [0.934, 4.253, 5.829], [0.908, 5.314, 10.203], [4.21, 3.451, 8.622], [7.524, 1.667, 9.431], [4.671, 2.003, 15.127], [1.132, 9.175, 8.912], [7.19, 3.953, 17.672], [0.987, 2.714, 5.208], [4.501, 3.611, 10.252], [1.383, 4.032, 7.359], [1.86, 5.415, 5.196], [4.829, 0.07, 7.484], [1.027, 2.777, 9.833], [7.176, 3.103, 10.015], [2.594, 0.757, 6.281], [7.766, 3.491, 6.276], [2.316, 5.918, 13.195], [0.278, 0.039, 5.4], [2.464, 6.873, 5.666], [7.401, 2.03, 13.4], [0.528, 1.597, 7.589], [0.303, 6.809, 10.303], [1.073, 1.298, 6.059], [10.179, 2.914, 14.542], [0.277, 5.747, 14.6], [4.314, 5.164, 19.624], [2.484, 8.731, 23.51], [1.014, 8.734, 22.116], [9.617, 9.965, 17.505], [8.985, 8.742, 21.909], [2.486, 1.73, 23.509], [4.052, 8.628, 19.509], [10.231, 3.483, 20.284], [7.772, 6.57, 19.311], [1.339, 10.483, 23.93], [10.468, 6.835, 20.243], [2.485, 5.228, 23.507], [10.402, 3.481, 22.394], [5.004, 6.954, 20.283], [7.739, 5.233, 23.494], [3.783, 6.98, 23.879], [5.148, 6.982, 22.404], [8.8, 1.838, 19.874], [3.782, 10.481, 23.884], [5.018, 3.359, 20.262], [7.294, 2.588, 16.824], [1.607, 3.135, 16.841], [8.985, 1.732, 21.912], [5.83, 8.547, 18.282], [1.017, 5.23, 22.111], [5.146, 10.482, 22.406], [1.188, 7.074, 18.696], [3.567, 9.192, 17.531], [10.067, 8.157, 14.454], [1.834, 8.899, 19.368], [3.731, 8.736, 21.923], [7.907, 3.689, 19.146], [1.511, 0.259, 16.901], [10.002, 0.209, 20.303], [0.329, 7.701, 17.034], [6.26, 8.733, 22.11], [5.149, 3.481, 22.403], [9.129, 5.337, 19.836], [10.027, 1.951, 18.233], [6.263, 1.73, 22.117], [6.636, 9.886, 12.803], [10.404, 6.982, 22.392], [0.71, 0.006, 18.777], [9.036, 6.985, 23.862], [6.592, 10.48, 23.928], [7.738, 8.733, 23.495], [8.988, 5.234, 21.908], [1.073, 4.147, 13.698], [1.338, 3.482, 23.93], [9.034, 10.485, 23.872], [3.735, 1.729, 21.923], [8.06, 7.723, 16.448], [7.974, 0.69, 17.046], [3.093, 6.584, 18.72], [7.74, 1.731, 23.499], [10.4, 10.485, 22.396], [3.783, 3.477, 23.879], [2.783, 1.673, 16.122], [3.833, 1.803, 19.66], [6.263, 5.233, 22.109], [6.593, 3.485, 23.925], [1.341, 6.979, 23.925], [3.97, 1.674, 17.708], [9.033, 3.483, 23.865], [6.814, 6.819, 17.608], [3.734, 5.228, 21.923], [0.241, 9.51, 15.853], [1.016, 1.733, 22.114], [6.594, 6.984, 23.923], [4.579, 10.478, 20.135], [5.862, 0.54, 14.121], [3.787, 5.194, 11.848], [0.99, 3.355, 18.572], [2.234, 3.783, 11.904], [1.084, 7.384, 13.504], [2.638, 3.966, 19.324], [0.16, 5.142, 18.282], [5.034, 8.954, 16.494], [1.977, 0.393, 14.491], [5.19, 6.54, 11.935], [1.824, 1.588, 19.392], [9.493, 6.528, 16.006], [5.861, 2.739, 11.445], [9.171, 1.634, 13.695], [5.787, 4.843, 18.053], [7.48, 0.78, 18.914], [5.296, 7.213, 16.126], [2.323, 8.776, 12.785], [4.303, 9.657, 14.656], [4.857, 3.96, 13.015], [8.015, 5.149, 16.887], [2.655, 3.039, 14.354], [9.881, 0.676, 12.224], [1.997, 8.413, 15.156]]}, "structure_after_r2SCAN": {"cell_angstrom": [10.5, 10.5, 29.0], "elements": "O O Si O Si O Si O O O O Si O Si O O Si O O O O O O Si O O O O Si O O O Si Si Si O O Si O O Si O Si O O Si Si O O Si O Si Si O Si Si O O O O O O O O O O O Si O O Si Si O O Hf Hf O O O Hf Hf O O O O Hf Hf O Hf O Hf Hf O O O O O O O Hf Hf O O O O O O O O O Hf Hf O O O Hf Hf O O Hf O Hf O O O O Hf O Hf Hf O Hf Hf O O O O O Hf O Hf O O O Sc Sc Nb O Nb O O Nb O O O Sc Sc Nb O O O O O O O O O O", "tags": "000011001110110101010000001100001000010110110011101011110100011001001010111221221112122122212111212211112111122112121222212221112221122212121221111111111111111111111111", "positions_angstrom": [[2.664, 7.051, 7.286], [5.564, 3.476, 7.758], [6.219, 0.589, 6.788], [2.446, 10.055, 8.698], [4.191, 2.641, 13.799], [8.326, 9.452, 10.853], [6.163, 3.412, 6.257], [1.375, 8.033, 5.254], [9.271, 0.334, 15.217], [5.715, 8.83, 10.605], [0.203, 7.242, 11.92], [8.824, 4.387, 7.075], [6.522, 10.299, 16.161], [2.822, 9.475, 14.256], [7.292, 1.156, 7.9], [9.364, 6.887, 9.635], [5.41, 6.345, 5.764], [4.1, 7.01, 9.669], [6.736, 7.254, 5.454], [0.305, 9.901, 10.074], [0.376, 8.959, 7.505], [8.032, 5.595, 7.755], [9.531, 3.603, 8.316], [0.558, 3.048, 8.338], [3.46, 4.846, 8.336], [6.916, 9.828, 6.053], [4.672, 1.47, 12.752], [6.507, 0.784, 10.518], [0.179, 8.973, 5.907], [4.008, 6.889, 5.07], [3.392, 2.081, 8.358], [5.607, 4.732, 5.44], [0.91, 3.861, 11.022], [7.649, 8.38, 6.245], [3.836, 6.4, 8.213], [9.908, 4.815, 5.935], [5.872, 1.86, 5.791], [9.537, 0.034, 10.767], [5.21, 6.528, 7.362], [1.379, 7.704, 9.568], [6.789, 9.816, 11.264], [7.77, 8.082, 7.856], [5.477, 7.243, 10.548], [6.769, 6.585, 9.833], [9.162, 8.438, 5.608], [3.307, 0.58, 7.736], [7.982, 6.799, 8.811], [9.036, 1.244, 9.835], [10.294, 3.739, 12.182], [0.934, 4.253, 5.829], [0.889, 5.305, 10.281], [4.21, 3.451, 8.622], [7.525, 1.639, 9.444], [4.735, 1.966, 15.186], [1.134, 9.164, 8.915], [7.305, 3.948, 17.814], [0.987, 2.714, 5.208], [4.488, 3.581, 10.254], [1.383, 4.032, 7.359], [1.86, 5.415, 5.196], [4.829, 0.07, 7.484], [1.021, 2.787, 9.839], [7.159, 3.076, 10.016], [2.594, 0.757, 6.281], [7.766, 3.491, 6.276], [2.341, 5.88, 13.26], [0.278, 0.039, 5.4], [2.464, 6.873, 5.666], [7.496, 1.98, 13.571], [0.528, 1.597, 7.589], [0.293, 6.806, 10.354], [1.073, 1.298, 6.059], [10.294, 2.814, 14.623], [0.332, 5.707, 14.682], [4.418, 5.161, 19.782], [2.597, 8.734, 23.64], [1.126, 8.736, 22.246], [9.7, 9.964, 17.629], [9.097, 8.745, 22.039], [2.599, 1.732, 23.639], [4.16, 8.633, 19.623], [10.355, 3.474, 20.413], [7.893, 6.558, 19.462], [1.451, 10.485, 24.06], [10.594, 6.828, 20.374], [2.598, 5.23, 23.637], [10.515, 3.483, 22.524], [5.112, 6.961, 20.4], [7.852, 5.235, 23.624], [3.896, 6.982, 24.01], [5.261, 6.984, 22.534], [8.913, 1.824, 20.006], [3.895, 10.483, 24.015], [5.134, 3.353, 20.391], [7.392, 2.581, 16.964], [1.708, 3.122, 16.964], [9.098, 1.734, 22.042], [5.938, 8.563, 18.39], [1.13, 5.232, 22.241], [5.259, 10.484, 22.536], [1.294, 7.08, 18.824], [3.652, 9.143, 17.624], [10.127, 8.106, 14.565], [1.943, 8.906, 19.478], [3.843, 8.738, 22.054], [8.034, 3.679, 19.28], [1.581, 0.232, 16.98], [10.117, 0.204, 20.421], [0.418, 7.676, 17.154], [6.373, 8.735, 22.24], [5.262, 3.483, 22.533], [9.258, 5.335, 19.966], [10.146, 1.94, 18.366], [6.375, 1.732, 22.247], [6.689, 9.888, 12.839], [10.516, 6.984, 22.522], [0.808, 0.004, 18.887], [9.148, 6.987, 23.992], [6.705, 10.482, 24.058], [7.85, 8.735, 23.625], [9.101, 5.236, 22.039], [1.095, 4.1, 13.761], [1.451, 3.484, 24.06], [9.146, 10.487, 24.002], [3.847, 1.731, 22.053], [8.173, 7.703, 16.595], [8.04, 0.668, 17.167], [3.177, 6.552, 18.876], [7.853, 1.733, 23.63], [10.513, 10.487, 22.527], [3.895, 3.479, 24.009], [2.852, 1.652, 16.218], [3.933, 1.809, 19.772], [6.375, 5.235, 22.239], [6.706, 3.487, 24.055], [1.454, 6.981, 24.055], [4.035, 1.649, 17.81], [9.146, 3.486, 23.995], [6.922, 6.823, 17.77], [3.847, 5.23, 22.053], [0.288, 9.452, 15.983], [1.129, 1.735, 22.245], [6.707, 6.986, 24.053], [4.669, 10.48, 20.243], [5.934, 0.5, 14.216], [3.78, 5.159, 11.936], [1.107, 3.337, 18.704], [2.234, 3.741, 11.94], [1.123, 7.361, 13.583], [2.765, 3.918, 19.466], [0.289, 5.132, 18.414], [5.119, 8.902, 16.588], [2.102, 0.381, 14.551], [5.164, 6.514, 11.918], [1.924, 1.57, 19.522], [9.581, 6.471, 16.143], [5.834, 2.713, 11.442], [9.253, 1.548, 13.781], [5.913, 4.845, 18.194], [7.59, 0.773, 19.033], [5.402, 7.154, 16.273], [2.395, 8.727, 12.872], [4.387, 9.583, 14.747], [4.888, 3.912, 13.048], [8.148, 5.132, 17.038], [2.714, 3.028, 14.415], [9.901, 0.615, 12.254], [2.046, 8.38, 15.229]]}, "run_times": ["melt and quench of 2 cells with the learned potential PET-MAD, 64 runs (168 atoms): 2,104 to 5,550 s each on 4 vCPUs (AMD EPYC, Intel Xeon).", "r²SCAN relaxation, 128 runs (168 atoms): 101 to 1,248 s each on 16 vCPUs (AMD EPYC, Intel Xeon).", "HSE06 single point, 4 runs (168 atoms): 422 to 907 s each on 16 vCPUs (AMD EPYC, Intel Xeon)."]}